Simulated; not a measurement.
{"formula": "BaY2Si2S8", "space_group": "Cc", "property": "refractive index and optical absorption", "method": {"name": "r²SCAN by independent particles, moved to HSE06's gap, without excitons, local fields, phonons or spin–orbit coupling", "program": "dft", "known_error": "In our tests on 54 crystals with direct gaps over 1.2 eV, it missed the refractive index measured below the gap by 3% on average, while Abbe numbers were about a quarter too high, and absorption near the edge was often only half the measured."}, "notes": ["The onsets share the error of HSE06's gap. In our tests on 150 semiconductors to which it gave 1 to 4 eV, HSE06 missed the measured gap by 0.3 eV on average, and was up to about 1 eV too narrow in ionic ones.", "Coordinates of k are in the reciprocal axes of the conventional cell.", "The remaining notes are on the crystal's structure and ground state.", "The gap in r²SCAN is typically 20 to 30% too narrow, by our tests."], "values": {"refractive_index_at_long_wavelengths": 2.28, "electronic_permittivity": 5.19, "refractive_index_at_589_nm": 2.37, "refractive_index_at_589_nm_by_polarisation": {"along b": 2.35, "nearly perpendicular to the bc plane": 2.36, "at 3° from c": 2.41}, "birefringence_at_long_wavelengths": 0.055, "birefringence_at_589_nm": 0.061, "abbe_number": 19, "onset_of_direct_absorption_at_1_per_μm_eV": 3.87, "onset_above_band_gap_eV": 0.03, "onset_of_direct_absorption_at_10_per_μm_eV": 4.29, "direct_absorption_at_589_nm_per_μm": 0, "efficiency_of_an_ideal_solar_cell_0.5_μm_thick_by_direct_absorption_percent": 0.1}, "structure": {"cell": {"a": 15.28, "b": 9.248, "c": 10.236, "beta": 120.89}, "sites": [["Ba", "4a", 0, 0.0611, 0], ["Y", "4a", 0.1656, 0.4027, 0.4944], ["Y", "4a", 0.321, 0.0757, 0.0079], ["Si", "4a", 0.24, 0.2702, 0.2274], ["Si", "4a", 0.4, 0.2215, 0.7646], ["S", "4a", 0.1629, 0.2649, 0.9842], ["S", "4a", 0.1791, 0.1464, 0.342], ["S", "4a", 0.2259, 0.4844, 0.2871], ["S", "4a", 0.2505, 0.1486, 0.6996], ["S", "4a", 0.3812, 0.4279, 0.6666], ["S", "4a", 0.3836, 0.1833, 0.2945], ["S", "4a", 0.483, 0.0939, 0.6949], ["S", "4a", 0.4879, 0.2147, 0.0075]], "relaxed_in": "r²SCAN", "starting_structure": "a guess, made by putting other elements into another crystal's structure, and relaxing or resizing it with learned potentials"}, "ground_state": {"method": "r²SCAN", "program": "dft", "energy_above_hull_meV_per_atom": 10, "magnetic_order": "none"}, "notes_on_the_results": {"notes": ["Every transition is moved up by 0.63 eV, which makes the least direct gap 3.84 eV, as in HSE06. That is also its band gap.", "The transition across r²SCAN's least direct gap, at the zone-boundary point k = (0.5, 0.5, 0), is weak: its Kane energy 2|p|²/m is 0.14 eV, as a mean over polarisations. The first transition at that point whose mean Kane energy is 1 eV or more lies 1.02 eV higher.", "The polarisations' onsets lie close together: their spread, from where one reaches 1 per μm to where all do, is 0.06 eV.", "Up to 11 eV, the mean ε₂, smoothed, has a peak of 8.2 at 7.8 eV."]}, "run_times": {"this_property": ["HSE06 single point with band energies (26 atoms, 12 k-points, bands at 4 k-points): 67 s on 16 vCPUs (AMD EPYC).", "r²SCAN single point with independent-particle optics, 2 runs (26 atoms, 36 k-points): 23 s (1 k-point for the optics, 81 empty bands) and 9.4 min (144 empty bands) on 16 vCPUs (AMD EPYC).", "Together these used 2.9 vCPU-hours."]}}